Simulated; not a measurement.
{"formula": "Y4RuIn", "space_group": "F-43m", "property": "magnetic ground state among collinear orders", "method": {"name": "r²SCAN", "program": "dft", "known_error": "On metals with no moment on V to Ni or in an f shell in our tests, it told rightly whether a magnet has a net moment or is an antiferromagnet in 4 of 7, gave moments to 7 of 18 that have no magnetic order, and made weak magnets' moments several times too large. Its competing phases and elements may have used any of our builds. Put on one zero, their energies agreed within 0.13 meV per atom in nine of ten, but about one magnetic run in fifty ended in another state."}, "structure": {"cell": {"a": 13.652}, "sites": [["Y", "16e", 0.0978, 0.0978, 0.0978], ["Y", "24f", 0.3084, 0, 0], ["Y", "24g", 0.5579, 0.25, 0.25], ["Ru", "16e", 0.8885, 0.8885, 0.8885], ["In", "16e", 0.3324, 0.3324, 0.3324]], "relaxed_in": "r²SCAN", "starting_structure": "a calculated one from the Alexandria database"}, "values": {"magnetic_order": "none", "kind_of_order_is_decided_in_this_method": true, "net_moment_μB_per_formula_unit": 0.0}, "ground_state": {"method": "r²SCAN", "program": "dft", "energy_above_hull_meV_per_atom": 6}, "notes_on_the_results": {"notes": ["No lower state came from starting with parallel or opposed spins."]}}